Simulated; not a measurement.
{"formula": "Cu2NiSe2", "space_group": "Ibam", "property": "altermagnetism and spin splitting", "method": {"name": "r²SCAN", "program": "dft", "known_error": "Its classing of a given order agreed with a second analysis for all 137 antiferromagnets in our tests, so it is as sure as the calculated order and structure."}, "notes": ["The remaining notes are on the crystal's structure and ground state.", "r²SCAN can give a metal moments that are too large, or that the real one lacks, and can choose the wrong order."], "structure": {"cell": {"a": 5.833, "b": 10.22, "c": 5.148}, "sites": [["Cu", "8j", 0.1681, 0.3833, 0], ["Ni", "4a", 0, 0, 0.25], ["Se", "8j", 0.2518, 0.1382, 0]], "relaxed_in": "r²SCAN", "starting_structure": "a calculated one from the Alexandria database"}, "values": {"is_altermagnet": false, "largest_spin_moment_within_a_sphere_μB": 0.61}, "ground_state": {"method": "r²SCAN", "program": "dft", "energy_above_hull_meV_per_atom": 86, "magnetic_order": "antiferromagnetic"}, "notes_on_the_results": {"notes": ["In the calculated order, spins are parallel out to 5.83 Å, and opposed in all of the Ni–Ni pairs at 5.88 Å and in none at 6.38 Å. The real crystal's pattern can be another.", "It isn't an altermagnet, since a translation takes one spin's atoms to the other's, which makes the two spins' bands the same at every k-point. None of the orders that were searched is one."]}}